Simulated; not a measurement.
{"material": "amorphous PTaO₅ on monolayer WSe₂", "family": "amorphous insulators on monolayer channels", "design": {"channel": "WSe2", "host": "P", "guest": "Ta", "share": 0.5, "nitrogen": 0}, "what": "one cell of amorphous PTaO₅", "formula": "Ta15O75P15", "method": "Quenched from the melt with the learned potential PET-MAD, which also gave the vibrations, and relaxed with its cell in r²SCAN (our DFT code). The gap with vibrations is from one snapshot, so its difference from the gap at rest is noisy. A gap is at Γ. It passes over one filled level for every 20 anions, and up to as many empty ones that are spread over fewer than ten atoms. The optical permittivity is from r²SCAN in VASP.", "check_against_measurements": {"summary": "This method failed its check, against 20 barriers for holes by photoemission on MoS₂ and WS₂ of one or more layers. A change of insulator was 1.31 eV off (root mean square), where 0.5 was allowed and predicting no change gives 1.28. The values were 1.0 eV off, and the worst, one each of TiO₂ and ZnO, 2.5 eV. Three changes of channel on silica were 0.95 eV off, against 0.57. Six conduction edges by internal photoemission were from 0.4 eV too low to 1.4 eV too high. These figures are from before hydrogen was tethered to the anions in the melt. The channel's gap, which the barrier for electrons subtracts, is unchecked, as are the density, the permittivity and the bonds.", "properties": {}}, "caveats": ["By our own rule, a cell is partly crystallised if its cations' strongest Bragg peak is over half a perfect crystal's. Glassy ones have 0.15 to 0.4 of it, and some lie between.", "The hybrid's gaps of these glasses can miss those of real films by about 2 eV either way. Silica's is 9.9 eV against a measured 8.9 (Afanas'ev and Stesmans, 2000)."], "quench_ps": 14.4, "partly_crystallised": false, "density_g_cm3": 4.623, "optical_permittivity_zz": 3.012, "gap_ev": {"r2scan": 3.814, "hse06": 4.814, "dielectric_dependent_pbe0": 6.375, "dielectric_dependent_pbe0_with_vibrations": 6.362}, "cations": {"P": {"anions_around": 4.0, "median_bond_angstrom": 1.54}, "Ta": {"anions_around": 5.8, "median_bond_angstrom": 1.985}}, "largest_force_left_ev_angstrom": 0.047, "structure_from_learned_potential": {"lattice_angstrom": [[11.726, 0.0, 0.0], [0.0, 11.726, 0.0], [0.0, 0.0, 11.726]], "sites_fractional": [["Ta", 0.282, 0.9887, 0.8342], ["O", 0.1962, 0.0293, 0.3678], ["Ta", 0.4373, 0.5238, 0.2166], ["O", 0.4967, 0.7017, 0.967], ["P", 0.4245, 0.8028, 0.7482], ["O", 0.0846, 0.2122, 0.379], ["O", 0.9737, 0.6294, 0.7806], ["Ta", 0.9064, 0.9687, 0.2905], ["O", 0.8831, 0.1119, 0.2235], ["O", 0.1525, 0.876, 0.5261], ["Ta", 0.8848, 0.679, 0.9233], ["O", 0.6343, 0.7983, 0.3735], ["O", 0.1354, 0.1365, 0.5552], ["O", 0.5729, 0.9918, 0.4449], ["O", 0.1078, 0.3673, 0.8543], ["O", 0.8842, 0.5179, 0.9635], ["O", 0.8084, 0.682, 0.0809], ["P", 0.5983, 0.3922, 0.8786], ["O", 0.2783, 0.3262, 0.9858], ["O", 0.7596, 0.6937, 0.825], ["O", 0.4303, 0.1248, 0.5059], ["Ta", 0.3798, 0.5878, 0.9165], ["O", 0.2401, 0.6889, 0.938], ["P", 0.1614, 0.7753, 0.9924], ["P", 0.1767, 0.8665, 0.647], ["O", 0.1794, 0.6677, 0.3937], ["Ta", 0.6724, 0.301, 0.6352], ["O", 0.6347, 0.1924, 0.5026], ["O", 0.6409, 0.8196, 0.0736], ["O", 0.3023, 0.8255, 0.3378], ["O", 0.496, 0.4021, 0.3162], ["O", 0.5042, 0.2788, 0.6611], ["O", 0.9971, 0.3297, 0.2142], ["O", 0.0359, 0.7355, 0.9773], ["P", 0.1045, 0.0934, 0.4345], ["O", 0.7964, 0.4484, 0.155], ["O", 0.0139, 0.6342, 0.564], ["Ta", 0.5377, 0.2888, 0.2032], ["P", 0.5189, 0.7521, 0.0892], ["O", 0.0508, 0.933, 0.2251], ["O", 0.9529, 0.7698, 0.3549], ["O", 0.4302, 0.2002, 0.1205], ["P", 0.8578, 0.4001, 0.4541], ["P", 0.8052, 0.4316, 0.0271], ["O", 0.1803, 0.8897, 0.9323], ["P", 0.2024, 0.4008, 0.7624], ["O", 0.8927, 0.518, 0.4116], ["O", 0.2138, 0.2696, 0.2053], ["P", 0.6721, 0.8978, 0.4368], ["O", 0.8211, 0.3226, 0.3539], ["O", 0.3622, 0.5581, 0.0663], ["O", 0.3505, 0.0812, 0.7207], ["O", 0.3982, 0.6803, 0.771], ["O", 0.2677, 0.028, 0.1514], ["Ta", 0.7126, 0.7595, 0.6748], ["O", 0.105, 0.2202, 0.0147], ["O", 0.7097, 0.882, 0.5627], ["O", 0.773, 0.9666, 0.3847], ["O", 0.1331, 0.4147, 0.6535], ["O", 0.7535, 0.4054, 0.5334], ["Ta", 0.1224, 0.3187, 0.5065], ["O", 0.656, 0.4122, 0.7608], ["O", 0.2666, 0.502, 0.8088], ["O", 0.9537, 0.3438, 0.5236], ["Ta", 0.276, 0.1831, 0.0908], ["P", 0.5445, 0.1217, 0.4424], ["O", 0.3459, 0.7132, 0.5246], ["O", 0.2841, 0.4701, 0.2333], ["O", 0.1108, 0.4378, 0.0539], ["O", 0.8308, 0.8445, 0.9659], ["O", 0.9908, 0.0271, 0.425], ["Ta", 0.0183, 0.6367, 0.3864], ["O", 0.1262, 0.4297, 0.3969], ["P", 0.7731, 0.8089, 0.0784], ["P", 0.1472, 0.3366, 0.9798], ["O", 0.5442, 0.6486, 0.1673], ["P", 0.3076, 0.7084, 0.4063], ["O", 0.2803, 0.2975, 0.7503], ["Ta", 0.8515, 0.2753, 0.1954], ["O", 0.3857, 0.6349, 0.3301], ["O", 0.3124, 0.8539, 0.682], ["O", 0.4337, 0.8354, 0.1264], ["Ta", 0.3679, 0.2139, 0.6316], ["O", 0.0474, 0.5667, 0.241], ["O", 0.1511, 0.9684, 0.7266], ["Ta", 0.1318, 0.4274, 0.2247], ["O", 0.4136, 0.887, 0.8516], ["O", 0.5259, 0.1601, 0.3218], ["O", 0.5428, 0.8163, 0.6987], ["O", 0.2845, 0.0981, 0.9399], ["O", 0.8906, 0.7819, 0.6603], ["O", 0.1094, 0.7636, 0.7052], ["O", 0.187, 0.7925, 0.1203], ["P", 0.9915, 0.7, 0.6721], ["O", 0.2834, 0.304, 0.5243], ["O", 0.8167, 0.8803, 0.1768], ["Ta", 0.2095, 0.9135, 0.2385], ["O", 0.7648, 0.2082, 0.6995], ["O", 0.4971, 0.4792, 0.8804], ["O", 0.6922, 0.6388, 0.5977], ["O", 0.6889, 0.4516, 0.9652], ["O", 0.5716, 0.275, 0.9095], ["O", 0.8524, 0.3088, 0.0209], ["O", 0.6871, 0.2461, 0.1791], ["O", 0.5164, 0.4163, 0.1113]]}, "structure_after_r2scan": {"lattice_angstrom": [[11.314, 0.165, -0.256], [0.165, 11.521, -0.251], [-0.256, -0.251, 12.078]], "sites_fractional": [["Ta", 0.2788, 0.9945, 0.8343], ["O", 0.2432, 0.0082, 0.3568], ["Ta", 0.4247, 0.5311, 0.2227], ["O", 0.4745, 0.7163, 0.9909], ["P", 0.4213, 0.8015, 0.7587], ["O", 0.1417, 0.2057, 0.3878], ["O", 0.9579, 0.6278, 0.7824], ["Ta", 0.9317, 0.9602, 0.3012], ["O", 0.899, 0.1077, 0.2326], ["O", 0.1327, 0.8626, 0.5401], ["Ta", 0.8626, 0.6816, 0.9236], ["O", 0.6767, 0.7874, 0.3613], ["O", 0.2093, 0.1009, 0.5494], ["O", 0.5882, 0.9869, 0.3987], ["O", 0.0987, 0.3738, 0.8453], ["O", 0.8746, 0.5176, 0.9646], ["O", 0.789, 0.6819, 0.0795], ["P", 0.5979, 0.3792, 0.8733], ["O", 0.2704, 0.3403, 0.9812], ["O", 0.7409, 0.702, 0.8182], ["O", 0.44, 0.1024, 0.4987], ["Ta", 0.3757, 0.5831, 0.9174], ["O", 0.2235, 0.6782, 0.9202], ["P", 0.152, 0.7762, 0.976], ["P", 0.1586, 0.8673, 0.6583], ["O", 0.1878, 0.663, 0.423], ["Ta", 0.6803, 0.2868, 0.6306], ["O", 0.6442, 0.1833, 0.4909], ["O", 0.6224, 0.8349, 0.1038], ["O", 0.2987, 0.7885, 0.3133], ["O", 0.4505, 0.3928, 0.3076], ["O", 0.5125, 0.2497, 0.6574], ["O", 0.9993, 0.3324, 0.2307], ["O", 0.0188, 0.7477, 0.9665], ["P", 0.1608, 0.08, 0.431], ["O", 0.7982, 0.4517, 0.1546], ["O", 0.0087, 0.6345, 0.5756], ["Ta", 0.5304, 0.2885, 0.2029], ["P", 0.4974, 0.7716, 0.1076], ["O", 0.0731, 0.9137, 0.2306], ["O", 0.9597, 0.7844, 0.3719], ["O", 0.4289, 0.2064, 0.105], ["P", 0.8582, 0.3974, 0.4502], ["P", 0.8067, 0.4284, 0.0317], ["O", 0.1763, 0.8905, 0.9236], ["P", 0.1995, 0.3904, 0.7563], ["O", 0.8907, 0.5197, 0.4213], ["O", 0.2197, 0.3008, 0.1962], ["P", 0.6932, 0.8943, 0.428], ["O", 0.809, 0.3276, 0.3472], ["O", 0.369, 0.544, 0.0587], ["O", 0.3633, 0.0667, 0.7267], ["O", 0.4148, 0.676, 0.7818], ["O", 0.2442, 0.0463, 0.1432], ["Ta", 0.6971, 0.7659, 0.6663], ["O", 0.0957, 0.2317, 0.0055], ["O", 0.6928, 0.887, 0.5557], ["O", 0.8041, 0.9653, 0.4039], ["O", 0.1303, 0.4134, 0.6478], ["O", 0.7623, 0.3953, 0.5369], ["Ta", 0.1418, 0.3394, 0.4905], ["O", 0.6617, 0.393, 0.7636], ["O", 0.2709, 0.4912, 0.8026], ["O", 0.9674, 0.331, 0.4997], ["Ta", 0.2638, 0.1935, 0.0854], ["P", 0.5478, 0.115, 0.4287], ["O", 0.3676, 0.7635, 0.5166], ["O", 0.2583, 0.5263, 0.2184], ["O", 0.088, 0.4485, 0.0473], ["O", 0.8007, 0.8479, 0.9778], ["O", 0.0346, 0.0309, 0.4196], ["Ta", 0.0197, 0.6438, 0.4034], ["O", 0.138, 0.4485, 0.3893], ["P", 0.7599, 0.813, 0.0911], ["P", 0.1362, 0.3489, 0.9704], ["O", 0.5107, 0.677, 0.192], ["P", 0.3186, 0.7076, 0.4149], ["O", 0.2705, 0.2771, 0.744], ["Ta", 0.8524, 0.2667, 0.1972], ["O", 0.3998, 0.6078, 0.3703], ["O", 0.2958, 0.8414, 0.7012], ["O", 0.4095, 0.8677, 0.1397], ["Ta", 0.3675, 0.1882, 0.6244], ["O", 0.0251, 0.5835, 0.2536], ["O", 0.139, 0.9808, 0.7281], ["Ta", 0.1159, 0.4475, 0.2125], ["O", 0.4142, 0.8872, 0.8613], ["O", 0.5125, 0.1676, 0.3195], ["O", 0.5313, 0.827, 0.6995], ["O", 0.2807, 0.1098, 0.9366], ["O", 0.8755, 0.7863, 0.6647], ["O", 0.0927, 0.7716, 0.722], ["O", 0.1906, 0.7854, 0.0988], ["P", 0.9786, 0.6993, 0.6823], ["O", 0.3018, 0.3115, 0.5328], ["O", 0.8224, 0.8796, 0.1859], ["Ta", 0.2399, 0.9032, 0.2158], ["O", 0.7804, 0.19, 0.6866], ["O", 0.4999, 0.4771, 0.875], ["O", 0.6769, 0.6397, 0.5915], ["O", 0.6851, 0.4359, 0.9673], ["O", 0.5621, 0.2635, 0.8991], ["O", 0.859, 0.3021, 0.0292], ["O", 0.6863, 0.2355, 0.1807], ["O", 0.5401, 0.4317, 0.1373]]}, "run_times": ["r²SCAN and HSE06 on the channel in our DFT code, 2 runs (3 to 12 atoms): 24 to 45 s each on 16 vCPUs (AMD EPYC, Intel Xeon).", "melt, quench and vibrations of the glass with PET-MAD, 6 runs (105 atoms): 805 to 1,474 s each on 4 vCPUs (AMD EPYC, Intel Xeon).", "r²SCAN relaxation of the glass in our DFT code, 6 runs (105 atoms): 225 to 546 s each on 16 vCPUs (AMD EPYC, Intel Xeon).", "levels of the glass in our DFT code, once with HSE06 and twice with dielectric-dependent PBE0, 6 runs (105 atoms): 241 to 330 s each on 16 vCPUs (AMD EPYC).", "melt and quench of the film with PET-MAD, 16 runs (138 atoms): 1,509 to 2,746 s each on 4 vCPUs (AMD EPYC).", "relaxation of the sheet on the film with PET-MAD and D3, 16 runs (174 atoms): 357 to 805 s each on 4 vCPUs (AMD EPYC, Intel Xeon).", "r²SCAN+rVV10 relaxation of the stack in our DFT code, 16 runs (174 atoms): 94 to 498 s each on 16 vCPUs (AMD EPYC, Intel Xeon)."]}